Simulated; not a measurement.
{"formula": "Sr2ScGaO5", "space_group": "Ima2", "property": "surface energy and band edges", "of": {"face": "(1 0 0)", "terminations": ["O, with Sc at 0.18 Å beneath it as cut", "Sr, with O at 0.49 Å beneath it as cut"]}, "method": {"name": "r²SCAN on a slab", "program": "dft"}, "notes": ["The cut breaks 23.7 Sr–O (2.62 to 2.72 Å) and 5.9 Sc–O (2.22 Å) bonds per nm², for the two new faces together.", "The slab's two sides differ, so its energy and stress are their means, and any pair of numbers is in the order of the terminations.", "The slab is bare and stoichiometric. A learned potential (PET-OMat) chose its cut.", "The remaining notes are on the crystal's structure and ground state.", "The gap in r²SCAN is typically 20 to 30% too narrow, by our tests."], "caution": "Some of these results are doubtful; see the notes after them.", "structure": {"cell": {"a": 15.112, "b": 5.925, "c": 5.697}, "sites": [["Sr", "8c", 0.1116, 0.0205, 0], ["Sc", "4a", 0, 0, 0.4937], ["Ga", "4b", 0.25, 0.5722, 0.0238], ["O", "4b", 0.25, 0.6592, 0.3447], ["O", "8c", 0.012, 0.7465, 0.2459], ["O", "8c", 0.1441, 0.0663, 0.4721]], "relaxed_in": "r²SCAN", "starting_structure": "a calculated one from the Materials Project", "slab": {"atoms": 54, "thickness_A": 22.7, "surface_cell": {"a": 5.7, "b": 5.92, "gamma": 90.0}}}, "values": {"mean_surface_energy_J_per_m2": null, "ionisation_energy_eV": null, "electron_affinity_eV": null}, "ground_state": {"method": "r²SCAN", "program": "dft", "energy_above_hull_meV_per_atom": 0, "magnetic_order": "none"}, "notes_on_the_results": {"notes": ["As cut, the slab has an electric field inside, from a polar cut or from charge that passes between its sides, and it wasn't relaxed. Another termination of this face needn't have one. Such a field tilts a slab's levels, and makes its energy depend on its thickness. So its figures are unreliable, and none is given as a value."], "on_the_method": {"known_error": "None applies, since it gives no value."}}, "run_times": {"this_property": ["The learned potential PET-OMat, first guess at the structure, which DFT may not use (18 atoms): 13 s on 4 vCPUs (AMD EPYC).", "The learned potential PET-OMat, screening and relaxations of candidate slabs, 6 runs (at most 128 atoms): from 2.3 min (1 face) to 5.3 min (12 faces) on 16 vCPUs, summing to 18 min.", "r²SCAN single point, 17 runs: from 13 s (36 atoms, 30 k-points) to 9.1 min (108 atoms, 35 k-points, cell with vacuum) on 16 vCPUs (AMD EPYC), summing to 33 min.", "r²SCAN single point, 6 runs (18 atoms): from 15 s (4×4×4 k-mesh) to 2.1 min (784 k-points) on 4 vCPUs, summing to 4.0 min.", "r²SCAN relaxation in a fixed cell, 2 runs (4 k-points, cell with vacuum): 54 s (72 atoms, 6 steps) and 96 s (108 atoms, 7 steps) on 16 vCPUs (AMD EPYC).", "r²SCAN single point with band energies (108 atoms, 6 k-points, bands at 17 k-points, cell with vacuum): 2.9 min on 16 vCPUs (AMD EPYC).", "r²SCAN single point with band energies, 2 runs (18 atoms, 32 k-points, bands at 1 k-point): 21 to 22 s each on 4 vCPUs (Intel Xeon).", "HSE06 single point (18 atoms, 32 k-points): 29 s on 16 vCPUs (AMD EPYC).", "HSE06 single point (72 atoms, 4 k-points, cell with vacuum): 52 min on 16 vCPUs (AMD EPYC).", "Together these used 29 vCPU-hours.", "These runs were for 6 cuts of its faces together."]}}